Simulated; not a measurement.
{"series": "AlCl4*, on the clean faces of conductors", "what_changes": "the face", "about": "These values are gathered from the members' own records, and the series may have further members that aren't given here. A pair of members is compared in the methods that have both. The methods disagree on it if two put it in opposite orders, each by more than any stated margin, and it's otherwise too close to tell if one is within that margin. Signs are counted likewise. A percentage is null where the mean size is within the margin. Agreement between methods doesn't show that they're right.", "quantities": [{"quantity": "the energy of Al(solid) + 4 HCl(g) → AlCl4* + 2 H2(g), in eV", "methods_and_checks": ["Plane-wave PAW DFT. rev-vdW-DF2 made the structures and vibrations, from starts that learned potentials proposed, and r²SCAN+rVV10, optB88-vdW and RPBE are single points on those structures. optB88-vdW is close kin to rev-vdW-DF2, so their agreement shows little, and RPBE has no dispersion, so it binds large fragments too weakly. A star marks what is adsorbed. Each fragment is alone in its cell on a clean face, where a film that grows is crowded and rough. Energies are electronic, with no zero-point energy unless they say so. Against 9 binding energies of H, O and small molecules on Ru, Rh and Ir, derived from measurements, the mean absolute error was 0.33 eV (29% of the mean size) in rev-vdW-DF2, 0.49 (43%) in r²SCAN+rVV10, 0.33 (29%) in optB88-vdW and 0.29 (25%) in RPBE. In rev-vdW-DF2, all of them were too strong. RPBE's error is mostly that of NH₃ and two alkanes, which it binds too weakly or not at all. In rev-vdW-DF2, 7 differences between them of over 0.2 eV (0.61 on average) were 25% off, and 100% had the right sign. So rev-vdW-DF2 missed our pass mark (0.2 eV and 25%, with differences under 50% off and 85% right in sign). Trends between faces are barely tested. No measured case had a halogen, a precursor or a large ligand, or was on Mo or a compound. In all 26 whole reactions that were checked against tabulated enthalpies (of metal halides, carbonyls and RuO₄), all four methods put the way from the gaseous precursor to the film too far uphill, by a mean 1.6 to 1.9 eV a molecule (47% to 57% of the mean size). Their spread doesn't show this error, and how it's shared among the steps is unknown."], "members": [{"member": "Al₃Sc(111)", "note": "In DFT 1 of its 5 starts didn't stay whole, and the lowest of those became AlCl3* + Cl*, so this minimum may be a high and short-lived one, whose energy is no guide to how strongly the face binds it.", "rev-vdW-DF2": -5.92, "r²SCAN+rVV10": -6.12, "optB88-vdW": -6.38, "RPBE": -4.67}, {"member": "Al₃Ta(110)", "rev-vdW-DF2": -6.78, "r²SCAN+rVV10": -7.04, "optB88-vdW": -7.09, "RPBE": -5.34}, {"member": "Al₃Ti(110)", "note": "In DFT 1 of its 4 starts didn't stay whole, and the lowest of those became AlCl3* + Cl*, so this minimum may be a high and short-lived one, whose energy is no guide to how strongly the face binds it.", "rev-vdW-DF2": -6.17, "r²SCAN+rVV10": -6.38, "optB88-vdW": -6.49, "RPBE": -4.75}, {"member": "CoAl(110)", "note": "It is 0.68 eV higher in rev-vdW-DF2 in the lowest pose found with no bond past the usual limit. In DFT 2 of its 7 starts didn't stay whole, and the lowest of those became AlCl2* + 2 Cl*, so this minimum may be a high and short-lived one, whose energy is no guide to how strongly the face binds it.", "rev-vdW-DF2": -6.56, "r²SCAN+rVV10": -7.04, "optB88-vdW": -6.78, "RPBE": -4.78}, {"member": "D0₂₃-ZrAl₃(110)", "rev-vdW-DF2": -6.63, "r²SCAN+rVV10": -6.88, "optB88-vdW": -6.94, "RPBE": -5.22}, {"member": "IrAl(110)", "rev-vdW-DF2": -5.55, "r²SCAN+rVV10": -5.99, "optB88-vdW": -5.93, "RPBE": -4.08}, {"member": "NiAl(100)", "note": "In DFT 2 of its 4 starts didn't stay whole, and the lowest of those became AlCl3* + Cl*, so this minimum may be a high and short-lived one, whose energy is no guide to how strongly the face binds it.", "rev-vdW-DF2": -7.38, "r²SCAN+rVV10": -7.77, "optB88-vdW": -7.78, "RPBE": -5.92}, {"member": "NiAl(110)", "rev-vdW-DF2": -5.33, "r²SCAN+rVV10": -5.58, "optB88-vdW": -5.8, "RPBE": -4.1}, {"member": "Ni₂Al₃(10-11)", "note": "In DFT 2 of its 5 starts didn't stay whole, and the lowest of those became AlCl3* + Cl*, so this minimum may be a high and short-lived one, whose energy is no guide to how strongly the face binds it.", "rev-vdW-DF2": -6.86, "r²SCAN+rVV10": -7.19, "optB88-vdW": -7.26, "RPBE": -5.54}, {"member": "RhAl(110)", "note": "In DFT 1 of its 5 starts didn't stay whole, and the lowest of those became AlCl3* + Cl*, so this minimum may be a high and short-lived one, whose energy is no guide to how strongly the face binds it.", "rev-vdW-DF2": -5.8, "r²SCAN+rVV10": -6.26, "optB88-vdW": -6.19, "RPBE": -4.34}, {"member": "RuAl(100)", "rev-vdW-DF2": -7.52, "r²SCAN+rVV10": -7.83, "optB88-vdW": -7.9, "RPBE": -6.1}, {"member": "RuAl(110)", "note": "In DFT 1 of its 3 starts didn't stay whole, and the lowest of those became AlCl3* + Cl*, so this minimum may be a high and short-lived one, whose energy is no guide to how strongly the face binds it.", "rev-vdW-DF2": -6.16, "r²SCAN+rVV10": -6.6, "optB88-vdW": -6.54, "RPBE": -4.63}, {"member": "γ-TiAl(110)", "rev-vdW-DF2": -6.08, "r²SCAN+rVV10": -6.35, "optB88-vdW": -6.42, "RPBE": -4.78}, {"member": "η₂-CuAl(001)", "note": "In DFT 2 of its 5 starts didn't stay whole, and the lowest of those became AlCl3* + Cl*, so this minimum may be a high and short-lived one, whose energy is no guide to how strongly the face binds it.", "rev-vdW-DF2": -6.7, "r²SCAN+rVV10": -7.0, "optB88-vdW": -7.13, "RPBE": -5.23}, {"member": "θ-CuAl₂(001)", "note": "In DFT 1 of its 5 starts didn't stay whole, and the lowest of those became AlCl3* + Cl*, so this minimum may be a high and short-lived one, whose energy is no guide to how strongly the face binds it.", "rev-vdW-DF2": -6.42, "r²SCAN+rVV10": -6.67, "optB88-vdW": -6.85, "RPBE": -5.17}, {"member": "θ-CuAl₂(101)", "note": "In DFT 1 of its 5 starts didn't stay whole, and the lowest of those became AlCl3* + Cl*, so this minimum may be a high and short-lived one, whose energy is no guide to how strongly the face binds it.", "rev-vdW-DF2": -5.56, "r²SCAN+rVV10": -5.86, "optB88-vdW": -6.01, "RPBE": -4.4}], "agreement": {"margin": 0.05, "all methods but RPBE": {"on_each_member's_sign": {"agree": 16, "disagree": 0}, "on_each_pair's_order": {"agree": 110, "disagree": 4, "too_close_to_tell": 6}}, "all methods": {"on_each_member's_sign": {"agree": 16, "disagree": 0}, "on_each_pair's_order": {"agree": 102, "disagree": 7, "too_close_to_tell": 11}}, "r²SCAN+rVV10 against rev-vdW-DF2": {"on_each_member's_sign": {"agree": 16, "disagree": 0}, "on_each_pair's_order": {"agree": 112, "disagree": 2, "too_close_to_tell": 6}, "mean_difference": -0.321, "mean_absolute_difference_as_percent_of_the_mean_size": 5.1, "mean_absolute_difference_in_changes_between_members_as_percent_of_their_mean_size": 14.2}, "optB88-vdW against rev-vdW-DF2": {"on_each_member's_sign": {"agree": 16, "disagree": 0}, "on_each_pair's_order": {"agree": 115, "disagree": 1, "too_close_to_tell": 4}, "mean_difference": -0.379, "mean_absolute_difference_as_percent_of_the_mean_size": 6.0, "mean_absolute_difference_in_changes_between_members_as_percent_of_their_mean_size": 10.1}, "RPBE against rev-vdW-DF2": {"on_each_member's_sign": {"agree": 16, "disagree": 0}, "on_each_pair's_order": {"agree": 108, "disagree": 3, "too_close_to_tell": 9}, "mean_difference": 1.4, "mean_absolute_difference_as_percent_of_the_mean_size": 22.1, "mean_absolute_difference_in_changes_between_members_as_percent_of_their_mean_size": 21.8}}}]}